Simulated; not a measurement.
{"material": "amorphous SiO₂/largely crystalline HfO₂ with an oxide layer of 50% C and 50% Sr", "family": "dipole layers between amorphous silica and largely crystalline hafnia", "design": {"dopant": "C", "codopant": "Sr", "share": 50}, "added_cations_1e14_per_cm2": {"C": 3.63, "Sr": 3.63}, "method": "Learned potentials made this structure. NEP89 quenched the two films, and PET-MAD relaxed them, and then, with every mass set to 25 u, melted the middle of the stack at 5000 K, held it at 3200 K for 4.5 ps, cooled it to 1400 K in 9 ps and then to 100 K, and relaxed it. r²SCAN at 500 eV (PAW, Γ point, dipole correction) then relaxed it for up to 12 steps, towards 0.12 eV/Å. Atoms tagged 0 stayed where the potentials put them, and those tagged 2 moved as one body. The undoped stacks' and crystalline oxides' values were calculated beforehand in the DFT code, with the same PAW files. A threshold shift is the vacuum step of a blank, which is the same stack with a layer of HfO₂, less this stack's. In trials with C alone, no chain of bonds joined the silica to the hafnia in 12 of 16 cells. The shift of such a cell is that of two separate faces with the oxide between them, and not of a bonded gate stack. About half of the carbon was free CO₂.", "check_against_measurements": "This method missed its check: for six elements, differences between mean shifts were 0.32 V off, where 0.25 was allowed and predicting no change gives 0.44. That supports a large change's direction, and not its size. The other quantities are unchecked. No measured shift was compared for C. Measured with Sr alone, in other stacks: the most negative of five caps of unknown dose (Kirsch et al., Applied Physics Letters, 2008), whose shifts were 0.25 to 0.6 V in size (Sivasubramani et al., VLSI Symposium 2007).", "limits": "There is no silicon channel, gate metal or fixed charge, and the layer was put at the interface by hand. The potentials have no explicit long-range electrostatics. PET-MAD's energies favour large dipoles more than r²SCAN's do, so it probably exaggerates differences between layers. The slab's free faces can set its gap. The melt's height is fixed by an assumed volume for each oxide, which the added thickness mostly repeats.", "note": "This is one small glass. Its step scatters from glass to glass by 0.6 to 1.2 V, depending on the layer, so only the mean of many is a prediction. A state's shares are as the DFT code divides it among the atoms, and another division would give other shares.", "zero_of_the_shifts": "The blank only adds HfO₂ to HfO₂, which should shift nothing, yet its vacuum step lies 0.26 ± 0.05 V from that of the stack with no layer, for an unknown cause. So the zero of these shifts is unsure by about that much, and those from the blank were mostly more negative than the measured ones.", "threshold_shift_of_all_cells_V": {"mean": -0.908, "standard_error": 0.102, "cells": 125, "mean_from_the_stack_with_no_layer": -0.639}, "r2SCAN": {"vacuum_step_hafnia_less_silica_eV": -0.862, "slab_gap_eV": 4.262, "highest_filled_state_shares": {"O": 0.95, "Si": 0.0, "Hf": 0.01, "Sr": 0.02, "C": 0.02}, "lowest_empty_state_shares": {"O": 0.4, "Si": 0.0, "Hf": 0.6, "Sr": 0.0, "C": 0.0}, "threshold_shift_V": -1.034, "largest_force_left_eV_per_angstrom": 0.469, "dopants": {"C": {"effective_coordination_number": 2.65, "oxygen_bond_angstrom": 1.253, "share_of_its_oxygens_on_Si": 0.0, "share_of_its_oxygens_on_Hf": 0.45}, "Sr": {"effective_coordination_number": 5.92, "oxygen_bond_angstrom": 2.572, "share_of_its_oxygens_on_Si": 0.6, "share_of_its_oxygens_on_Hf": 0.28}}, "Si_O_Si_bridges": 46, "oxygens_on_one_Si": 5, "O_O_bonds": 0}, "structure_from_the_learned_potentials": {"cell_angstrom": [10.5, 10.5, 30.0], "elements": "O O O O Si Si O Si Si Si Si O O Si O O O O Si O O O Si O O O Si Si O Si Si Si Si O O O O Si O O O Si O Si O O O O Si O O O O O O Si Si O Si O O O O O Si O O O O Si O O Hf O O O O O O O O O O O O O O Hf O Hf O Hf O O Hf O O O O O Hf Hf O Hf O O O O O Hf O Hf Hf Hf O Hf O Hf O Hf O O O O O O Hf Hf Hf O Hf O O O Hf Hf Hf O O O O Hf Hf O O Sr O Sr O O Sr O O C O C Sr C C O O O O O", "tags": "11100110101111110100100100100100010101110111101110000011010011101010010111211112112221122211221212112121222222211222121212121112221211212112111211111111111111111111", "positions_angstrom": [[1.651, 3.712, 10.949], [10.426, 6.996, 13.49], [1.555, 4.975, 13.283], [1.158, 9.436, 7.448], [10.282, 9.322, 8.255], [7.478, 6.77, 12.022], [2.302, 10.293, 13.359], [3.871, 9.848, 6.763], [1.12, 3.593, 12.462], [7.702, 5.45, 6.714], [3.901, 0.043, 9.851], [3.817, 6.878, 10.716], [0.938, 6.205, 11.02], [9.143, 6.813, 14.528], [4.864, 8.597, 12.39], [9.989, 3.564, 12.465], [6.388, 6.367, 6.515], [3.524, 1.135, 11.232], [8.786, 3.986, 9.107], [4.925, 8.612, 6.593], [10.24, 4.577, 9.368], [4.45, 1.598, 9.084], [5.206, 7.167, 7.276], [8.767, 0.945, 11.226], [5.641, 7.363, 8.841], [8.546, 9.056, 5.675], [3.447, 8.163, 11.665], [4.771, 2.083, 7.571], [7.656, 3.997, 5.98], [1.157, 4.932, 10.019], [1.164, 9.407, 5.837], [3.706, 4.853, 8.171], [9.131, 0.048, 6.078], [4.846, 4.888, 9.369], [3.899, 6.18, 7.235], [8.08, 3.493, 10.453], [9.299, 10.493, 7.707], [8.511, 4.064, 11.958], [6.797, 10.483, 12.588], [6.184, 6.036, 11.315], [9.624, 7.906, 7.794], [10.106, 10.46, 11.112], [2.367, 7.548, 12.729], [8.404, 0.353, 12.774], [5.499, 10.136, 10.346], [0.422, 7.996, 5.428], [2.992, 9.336, 10.674], [7.306, 8.263, 11.36], [5.186, 6.341, 10.065], [3.931, 3.467, 7.339], [6.352, 2.299, 7.439], [4.395, 0.877, 6.528], [0.125, 0.099, 5.371], [2.744, 9.601, 5.578], [9.61, 9.67, 12.503], [2.254, 0.92, 12.279], [9.46, 7.758, 6.158], [0.927, 0.838, 11.288], [7.792, 2.586, 6.785], [8.871, 6.288, 5.938], [7.32, 3.545, 12.852], [8.715, 1.047, 14.133], [8.057, 1.96, 17.288], [8.246, 1.367, 5.795], [6.099, 9.341, 11.642], [8.867, 2.793, 7.996], [1.954, 2.382, 13.103], [2.251, 5.004, 8.87], [7.91, 5.144, 8.32], [1.175, 6.461, 12.617], [3.472, 9.816, 8.35], [10.295, 9.47, 9.858], [1.88, 2.489, 19.383], [1.134, 5.838, 17.139], [1.453, 9.498, 24.626], [8.424, 7.734, 18.823], [9.172, 5.472, 15.446], [8.835, 5.192, 18.482], [5.901, 7.732, 18.961], [6.696, 5.999, 24.629], [0.449, 7.791, 18.666], [3.159, 4.236, 19.053], [1.768, 7.747, 22.81], [9.511, 9.502, 24.577], [9.507, 6.006, 24.584], [8.473, 0.498, 18.928], [8.501, 2.571, 20.891], [5.548, 0.75, 24.198], [4.298, 4.257, 22.616], [8.14, 6.003, 23.107], [5.638, 9.688, 20.51], [4.392, 7.726, 20.448], [4.298, 0.75, 22.611], [7.024, 4.252, 22.813], [4.527, 4.187, 20.508], [7.023, 0.751, 22.813], [3.103, 9.394, 20.961], [4.254, 6.01, 24.574], [8.367, 5.982, 20.93], [0.844, 1.544, 15.717], [5.552, 4.251, 24.201], [4.545, 0.886, 20.566], [7.022, 7.751, 22.816], [7.092, 6.074, 19.229], [1.771, 0.75, 22.809], [9.55, 0.751, 22.623], [9.51, 2.501, 24.578], [6.697, 9.501, 24.629], [1.768, 4.253, 22.804], [2.886, 9.499, 23.093], [4.255, 9.502, 24.566], [9.782, 0.914, 20.559], [9.828, 6.552, 17.3], [0.305, 0.749, 24.204], [9.549, 4.253, 22.624], [5.548, 7.75, 24.202], [0.663, 0.846, 19.091], [0.306, 4.25, 24.205], [9.409, 7.913, 15.717], [0.303, 7.748, 24.208], [0.412, 9.462, 20.669], [1.452, 5.996, 24.627], [8.356, 9.411, 20.936], [1.453, 2.503, 24.62], [2.238, 2.131, 17.29], [3.153, 2.518, 21.031], [7.14, 9.326, 19.281], [2.888, 6.001, 23.096], [8.138, 9.501, 23.105], [4.255, 2.502, 24.565], [9.742, 4.235, 20.447], [6.697, 2.501, 24.625], [3.224, 0.674, 19.153], [0.479, 2.536, 20.927], [8.14, 2.501, 23.104], [9.813, 7.764, 20.472], [2.887, 2.502, 23.091], [5.669, 5.851, 20.647], [5.666, 4.046, 15.997], [9.55, 7.748, 22.623], [0.446, 6.04, 20.59], [1.888, 5.935, 19.126], [1.861, 9.588, 19.211], [4.297, 7.749, 22.613], [6.738, 0.159, 17.686], [5.879, 2.244, 11.148], [0.667, 4.077, 19.003], [0.394, 9.86, 14.744], [4.083, 5.387, 16.785], [5.572, 2.525, 20.173], [7.828, 3.187, 15.233], [5.905, 4.956, 18.026], [3.004, 7.761, 18.976], [4.97, 0.023, 15.295], [3.151, 6.048, 20.928], [1.592, 1.17, 16.664], [2.262, 4.121, 15.821], [5.192, 4.798, 16.888], [7.751, 0.958, 17.899], [7.76, 6.996, 13.629], [4.745, 9.443, 15.634], [8.651, 5.687, 11.683], [1.737, 10.417, 16.97], [5.205, 1.111, 14.948]]}, "structure_after_r2SCAN": {"cell_angstrom": [10.5, 10.5, 30.0], "elements": "O O O O Si Si O Si Si Si Si O O Si O O O O Si O O O Si O O O Si Si O Si Si Si Si O O O O Si O O O Si O Si O O O O Si O O O O O O Si Si O Si O O O O O Si O O O O Si O O Hf O O O O O O O O O O O O O O Hf O Hf O Hf O O Hf O O O O O Hf Hf O Hf O O O O O Hf O Hf Hf Hf O Hf O Hf O Hf O O O O O O Hf Hf Hf O Hf O O O Hf Hf Hf O O O O Hf Hf O O Sr O Sr O O Sr O O C O C Sr C C O O O O O", "tags": "11100110101111110100100100100100010101110111101110000011010011101010010111211112112221122211221212112121222222211222121212121112221211212112111211111111111111111111", "positions_angstrom": [[1.596, 3.648, 10.909], [10.439, 6.957, 13.333], [1.63, 4.955, 13.203], [1.158, 9.436, 7.448], [10.282, 9.322, 8.255], [7.498, 6.762, 11.878], [2.521, 10.283, 13.307], [3.871, 9.848, 6.763], [1.112, 3.564, 12.443], [7.702, 5.45, 6.714], [3.929, 0.057, 9.829], [3.796, 6.847, 10.693], [0.98, 6.184, 10.952], [9.118, 6.763, 14.329], [4.928, 8.536, 12.296], [9.987, 3.588, 12.47], [6.388, 6.367, 6.515], [3.521, 1.15, 11.183], [8.786, 3.986, 9.107], [4.925, 8.612, 6.593], [10.242, 4.581, 9.313], [4.45, 1.598, 9.084], [5.206, 7.167, 7.276], [8.774, 0.931, 11.22], [5.641, 7.363, 8.841], [8.546, 9.056, 5.675], [3.48, 8.161, 11.621], [4.771, 2.083, 7.571], [7.656, 3.997, 5.98], [1.148, 4.889, 9.986], [1.164, 9.407, 5.837], [3.706, 4.853, 8.171], [9.131, 0.048, 6.078], [4.846, 4.878, 9.352], [3.899, 6.18, 7.235], [8.109, 3.462, 10.453], [9.299, 10.493, 7.707], [8.516, 4.09, 11.939], [6.825, 10.386, 12.533], [6.181, 6.016, 11.264], [9.624, 7.906, 7.794], [10.093, 10.446, 11.146], [2.368, 7.561, 12.693], [8.389, 0.382, 12.787], [5.518, 10.138, 10.296], [0.422, 7.996, 5.428], [3.016, 9.337, 10.65], [7.348, 8.234, 11.177], [5.173, 6.328, 10.04], [3.931, 3.467, 7.339], [6.352, 2.299, 7.439], [4.395, 0.877, 6.528], [0.125, 0.099, 5.371], [2.744, 9.601, 5.578], [9.631, 9.718, 12.592], [2.297, 0.917, 12.261], [9.46, 7.758, 6.158], [0.94, 0.783, 11.334], [7.792, 2.586, 6.785], [8.871, 6.288, 5.938], [7.28, 3.686, 12.82], [8.44, 1.263, 14.057], [7.608, 2.117, 17.341], [8.246, 1.367, 5.795], [6.152, 9.298, 11.538], [8.867, 2.793, 7.996], [1.974, 2.37, 13.085], [2.251, 5.004, 8.87], [7.91, 5.144, 8.32], [1.224, 6.411, 12.531], [3.472, 9.816, 8.35], [10.289, 9.471, 9.869], [1.818, 2.256, 18.925], [1.192, 5.659, 16.741], [1.4, 9.293, 24.2], [8.422, 7.548, 18.408], [9.129, 5.37, 15.144], [8.886, 4.955, 18.153], [5.896, 7.548, 18.569], [6.643, 5.794, 24.203], [0.474, 7.529, 18.332], [3.195, 4.007, 18.494], [1.715, 7.542, 22.384], [9.458, 9.297, 24.151], [9.454, 5.802, 24.158], [8.41, 0.341, 18.454], [8.45, 2.368, 20.473], [5.495, 0.545, 23.772], [4.245, 4.052, 22.19], [8.087, 5.798, 22.681], [5.602, 9.457, 20.135], [4.371, 7.537, 20.011], [4.245, 0.545, 22.185], [6.971, 4.047, 22.387], [4.431, 3.929, 20.089], [6.97, 0.546, 22.387], [3.085, 9.21, 20.534], [4.201, 5.805, 24.148], [8.306, 5.8, 20.519], [0.594, 0.956, 15.419], [5.499, 4.046, 23.775], [4.507, 0.659, 20.138], [6.969, 7.546, 22.39], [7.11, 5.903, 18.759], [1.718, 0.545, 22.383], [9.497, 0.546, 22.197], [9.457, 2.296, 24.152], [6.644, 9.296, 24.203], [1.716, 4.048, 22.378], [2.833, 9.294, 22.667], [4.202, 9.297, 24.14], [9.714, 0.705, 20.12], [9.871, 6.315, 16.967], [0.252, 0.544, 23.778], [9.496, 4.048, 22.198], [5.495, 7.546, 23.776], [0.597, 0.622, 18.668], [0.253, 4.045, 23.779], [9.445, 7.799, 15.539], [0.25, 7.543, 23.782], [0.37, 9.262, 20.263], [1.399, 5.791, 24.201], [8.314, 9.228, 20.51], [1.4, 2.298, 24.194], [2.043, 1.858, 16.806], [3.079, 2.309, 20.587], [7.1, 9.144, 18.885], [2.836, 5.796, 22.67], [8.085, 9.296, 22.679], [4.202, 2.297, 24.139], [9.709, 4.041, 20.039], [6.644, 2.296, 24.199], [3.177, 0.498, 18.733], [0.423, 2.32, 20.466], [8.087, 2.296, 22.678], [9.778, 7.561, 20.089], [2.834, 2.298, 22.665], [5.614, 5.534, 20.009], [5.258, 4.037, 15.411], [9.498, 7.543, 22.197], [0.406, 5.839, 20.248], [1.858, 5.744, 18.775], [1.83, 9.379, 18.806], [4.244, 7.544, 22.187], [6.408, 0.208, 17.618], [5.868, 2.235, 11.287], [0.7, 3.929, 18.644], [0.83, 9.221, 14.529], [4.282, 5.721, 16.482], [5.524, 2.313, 19.775], [7.666, 3.256, 15.212], [6.375, 5.037, 17.034], [3.007, 7.576, 18.573], [4.846, 0.37, 14.631], [3.125, 5.812, 20.495], [1.445, 0.792, 16.303], [2.696, 3.994, 15.659], [5.26, 4.961, 16.296], [7.454, 0.982, 17.749], [7.749, 7.029, 13.47], [4.817, 9.83, 15.136], [8.688, 5.698, 11.552], [1.787, 10.072, 16.694], [4.924, 1.439, 14.148]]}, "run_times": ["melt and quench of 2 cells with the learned potential PET-MAD, 64 runs (164 atoms): 3,120 to 6,365 s each on 4 vCPUs (AMD EPYC, Intel Xeon).", "r²SCAN relaxation, 126 runs (164 atoms): 110 to 1,113 s each on 16 vCPUs (AMD EPYC, Intel Xeon).", "HSE06 single point, 4 runs (164 atoms): 417 to 576 s each on 16 vCPUs (AMD EPYC)."]}